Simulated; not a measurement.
{"formula": "ThBr3Cl", "space_group": "C2/m", "property": "band gap", "method": {"name": "HSE06, without phonons or spin–orbit coupling, but for the values that name the coupling", "program": "dft"}, "notes": ["The change that spin–orbit coupling makes to the gap is from HSE06 made self-consistent with it.", "Coordinates of k are in the reciprocal axes of the conventional cell."], "caution": "The crystal's structure or ground state is in some doubt; see the notes after the results.", "values": {"band_gap_eV": 4.22, "gap_type": "direct", "valence_top_at": "zone-boundary point k = (0, 0, 0.5)", "conduction_bottom_at": "zone-boundary point k = (0, 0, 0.5)", "least_direct_gap_eV": 4.22, "band_gap_with_spin_orbit_eV": 4.21, "least_direct_gap_with_spin_orbit_eV": 4.21}, "structure": {"cell": {"a": 11.521, "b": 8.921, "c": 6.443, "beta": 106.78}, "sites": [["Th", "4i", 0.1962, 0, 0.4321], ["Br", "4i", 0.075, 0, 0.7845], ["Br", "8j", 0.1426, 0.2994, 0.2454], ["Cl", "4i", 0.3643, 0, 0.2481]], "relaxed_in": "r²SCAN+rVV10", "starting_structure": "a calculated one, made by putting other elements into a structure from the Materials Project or the Crystallography Open Database and relaxing it with the learned potential PET-OMat"}, "ground_state": {"method": "r²SCAN+rVV10", "program": "dft", "energy_above_hull_meV_per_atom": 46, "band_gap_eV": 3.52, "band_gap_with_spin_orbit_eV": 3.51, "magnetic_order": "none"}, "notes_on_the_results": {"notes": ["The remaining notes are on the crystal's structure and ground state.", "The crystal's relaxation moved far from the starting structure."], "on_the_method": {"known_error": "In our tests on ten ionic halides to which it gave 4 to 6 eV, HSE06 was 1.1 to 2.6 eV narrower than the measured band gap."}}, "run_times": {"this_property": ["HSE06 single point with band energies, 2 runs (10 atoms): 8 s (12 k-points, bands at 1 k-point) and 16 s (18 k-points, bands at 4 k-points) on 16 vCPUs (Intel Xeon).", "HSE06+SOC single point with band energies (10 atoms, 12 k-points, bands at 1 k-point): 67 s on 16 vCPUs (Intel Xeon).", "Together these used 24 vCPU-minutes."]}}